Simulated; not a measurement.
{"formula": "PbInSeI", "space_group": "R3m", "property": "refractive index and optical absorption", "method": {"name": "r²SCAN with spin–orbit coupling, by independent particles, with the shift that would give HSE06's gap without the coupling, and without excitons, local fields or phonons", "program": "dft", "known_error": "In our tests it missed 15 measured gaps of compounds of Tl, Pb or Bi by 0.4 eV on average, mostly too low, and eight refractive indices were 4% too high."}, "notes": ["Each transition is smeared by 0.1 eV, which limits how well an onset is placed.", "In our tests on five halides of Tl or Pb, HSE06's gap with the coupling was 0.4 to 1.0 eV narrower than the measured one.", "The remaining notes are on the crystal's structure and ground state.", "The ground state's two gaps alone don't show whether spin–orbit coupling has inverted the bands.", "Without spin–orbit coupling, the gap in r²SCAN+rVV10 of a compound of Pb, Bi or Po can be far wider than the real one, as it is in PbTe and Bi₂Te₃.", "With spin–orbit coupling a gap in r²SCAN+rVV10 is usually too narrow, unless the bands are inverted, so it needn't be nearer the real one than the gap without."], "caution": "Some of these results are doubtful; see the notes after them.", "structure": {"cell": {"a": 4.374, "c": 24.795}, "sites": [["Pb", "3a", 0, 0, 0], ["In", "3a", 0, 0, 0.1946], ["Se", "3a", 0, 0, 0.6011], ["I", "3a", 0, 0, 0.421]], "relaxed_in": "r²SCAN+rVV10", "starting_structure": "a calculated one from the Alexandria database"}, "values": {"refractive_index_at_long_wavelengths": 3.49, "electronic_permittivity": 12.2, "refractive_index_at_589_nm": 3.91, "refractive_index_at_589_nm_by_polarisation": {"across c": 3.82, "along c": 4.08}, "birefringence_at_long_wavelengths": 0.228, "birefringence_at_589_nm": 0.26, "abbe_number": null, "onset_of_direct_absorption_at_1_per_μm_eV": 0.98, "onset_above_band_gap_eV": 0.52, "onset_of_direct_absorption_at_10_per_μm_eV": 1.6, "direct_absorption_at_589_nm_per_μm": 27, "efficiency_of_an_ideal_solar_cell_0.5_μm_thick_by_direct_absorption_percent": 9.6}, "ground_state": {"method": "r²SCAN+rVV10", "program": "dft", "energy_above_hull_meV_per_atom": 66, "magnetic_order": "none"}, "notes_on_the_results": {"notes": ["Every transition is moved up by 0.13 eV, which without the coupling would make the least direct gap 0.99 eV, as in HSE06. The coupling narrows r²SCAN's least direct gap by 0.41 eV, to 0.46 eV, which the shift makes 0.58 eV. It narrows r²SCAN's band gap by 0.30 eV, and the same change turns the 0.75 eV in HSE06 into 0.45 eV.", "Direct absorption that is under 1 per μm, but can still matter in a thick piece, begins at the least direct gap of 0.58 eV.", "The polarisations' onsets lie close together: their spread, from where one reaches 1 per μm to where all do, is 0.01 eV.", "Up to 8 eV, the mean ε₂, smoothed by 0.1 eV, has peaks of 11 at 2.4 eV and 17 at 3.2 eV.", "Light of 589 nm lies above the direct gap, so the index there is the real part of a complex one, which we haven't tested and which can change fast with the wavelength. The mean index doesn't rise from 656 nm to 486, where it is 4.12 and 3.46, so it has no Abbe number.", "Sunlight (AM1.5G) offers 66.8 mA/cm² above the band gap of 0.45 eV, of which a film 500 nm thick on a mirror, with no reflection at its front, absorbs 53.3 by direct transitions. With only the radiative loss of a perfect absorber with that gap, a film's efficiency would be 9.6%.", "Without the coupling, by the same functional and shift, absorption would reach 1 per μm at 1.44 eV, which is 0.69 eV above its band gap of 0.75 eV; the spread between polarisations would be 0.25 eV; at 589 nm the absorption would be 11 per μm and the index 3.92; a film's efficiency would be 15.6%.", "The coupling could be strong enough here to have inverted the bands, which this crystal's symmetry wouldn't show. If it has, this isn't an ordinary insulator's spectrum."]}, "run_times": {"this_property": ["r²SCAN single point, 2 runs (4 atoms): 4 s (81 k-points) and 7 s (338 k-points) on 4 vCPUs (AMD EPYC).", "r²SCAN single point with band energies, 3 runs (4 atoms, 196 k-points): from 8 s (bands at 8 k-points) to 23 s (bands at 99 k-points) on 4 vCPUs, summing to 45 s.", "HSE06 single point with band energies (4 atoms, 108 k-points, bands at 3 k-points): 23 s on 16 vCPUs (Intel Xeon).", "r²SCAN+SOC single point with band energies (4 atoms, 108 k-points, with a search for the band edges over many further k-points): 6 s on 16 vCPUs (AMD EPYC).", "r²SCAN+SOC ground state and band symmetries (4 atoms, 6×6×6 k-mesh): 18 s on 16 vCPUs (AMD EPYC).", "r²SCAN+SOC single point with independent-particle optics (4 atoms, 256 k-points, 16,384-point k-mesh for the optics, 110 bands): 6.5 min on 16 vCPUs (AMD EPYC).", "r²SCAN single point with independent-particle optics (4 atoms, 256 k-points, 16,384-point k-mesh for the optics, 55 bands): 94 s on 16 vCPUs (Intel Xeon).", "r²SCAN single point with independent-particle optics (4 atoms, 256 k-points, 55 bands, k·p interpolation between the k-points): 36 s on 4 vCPUs (Intel Xeon).", "Together these used 2.5 vCPU-hours."]}}